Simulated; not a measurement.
{"formula": "Ca2RhIrSi2", "space_group": "Ibam", "property": "orbital make-up of the electronic states", "method": {"name": "r²SCAN, with Löwdin's projections of the states", "program": "our DFT code", "known_error": "In our tests on 61 crystals, our DFT code and VASP agreed within 0.05 eV on a centre and 1 point on a share nine times in ten, but another choice of orbitals often changes a share by 10 to 60% of itself, and typically moves a centre by 0.1 eV, or by 0.3 for an early metal's d and 0.7 for a metal's p."}, "notes": ["Our DFT code projects the states on free atoms' orbitals, made orthogonal by Löwdin's method, and our own script averages over energy, so counts and shares are approximate.", "A shell's centre is the mean energy of the middle 80% of its filled states, over all its element's atoms, and its marks are the means around their 10% and 90% points. Its count includes its share of the bonds, so a formally empty shell has one too.", "Energies are from the Fermi level, and states are counted down to −12 eV, or −17 for Si 3p. A shell may have gaps between its marks, so its centre is a mean and needn't be a level. Weight in a distant band can pull a mark far out, and the centre too.", "Densities of states are of both spins, and are converged to about 5%, except beside narrow peaks and in dips. Those at the Fermi level are averaged over about 0.1 eV, so beside a steep edge they take in its tail.", "The rest of the states lies in shells that aren't named, such as most elements' outer s, or in no orbital, as between the atoms. Most metals' empty p shells aren't projected on, so their neighbours' counts and shares take in part of that weight.", "The empty d shell of Ca is projected on for the shares, and not for the counts.", "The d shell of Ca is wide enough to take in part of the neighbours' states, so its weight at the Fermi level can be too high.", "These states are calculated without spin–orbit coupling, which would split Ir 5d."], "structure": {"cell": {"a": 5.814, "b": 13.91, "c": 5.813}, "sites": [["Ca", "8j", 0.2473, 0.1652, 0], ["Rh", "4a", 0, 0, 0.25], ["Ir", "4b", 0.5, 0, 0.25], ["Si", "8j", 0.2477, 0.408, 0]], "relaxed_in": "r²SCAN", "starting_structure": "a calculated one from the Alexandria database"}, "values": {"filled_shells": {"Rh 4d": {"electrons_per_atom": 8.5, "centre_eV": -3.35, "lower_mark_eV": -5.6, "upper_mark_eV": -1.7}, "Ir 5d": {"electrons_per_atom": 8.2, "centre_eV": -3.73, "lower_mark_eV": -6.2, "upper_mark_eV": -1.7}, "Si 3p": {"electrons_per_atom": 3.3, "centre_eV": -3.52, "lower_mark_eV": -5.8, "upper_mark_eV": -0.8}}, "states_at_the_fermi_level_per_eV_per_atom": 0.44, "mean_states_per_eV_per_atom_in_ranges_from_the_fermi_level": {"−1.5 to 0 eV": 0.33, "−0.3 to 0 eV": 0.41, "0 to 0.3 eV": 0.46, "0 to 1.5 eV": 0.61}, "shares_at_the_fermi_level_percent": {"Ca 3d": 38, "Si 3p": 23, "Ir 5d": 10, "Rh 4d": 9, "the rest": 20}, "states_at_the_fermi_level_per_eV_per_atom_of_its_element": {"Ca 3d": 0.5, "Rh 4d": 0.24, "Ir 5d": 0.27, "Si 3p": 0.3}}, "ground_state": {"method": "r²SCAN", "program": "our DFT code", "energy_above_hull_meV_per_atom": 25, "magnetic_order": "none"}, "notes_on_the_results": {"notes": ["Within 1.5 eV of the Fermi level the density of states, per eV and atom and averaged over about 0.1 eV, is highest (0.78) at +0.85 eV. Within 1.5 eV of the Fermi level it is lowest (0.14) at −0.95 eV."]}, "run_times": {"this_property": ["Our DFT code, r²SCAN single point with density of states, 2 runs (12 atoms, 7×7×7 k-mesh, 12×12×12 k-mesh for the density of states): 30 to 31 s each on 16 vCPUs (AMD EPYC).", "Of these, the runs added for the analysis of the shells (methods run: r²SCAN) used 8.0 vCPU-minutes.", "Of these, the runs added for the analysis of the Fermi level (methods run: r²SCAN) used 8.3 vCPU-minutes.", "A calculation may also rest on runs that weren't added for it."]}}